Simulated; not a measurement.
{"series": "Guests put into the same voids of amorphous Ta₃₉Al₁₄N₄₇, in which only the guest changes", "guest": "Sb", "host": "amorphous Ta₃₉Al₁₄N₄₇", "what": "One extra Sb atom, put in turn into each cell's roomiest void and the roomiest that lies 4.5 Å or more from that, and the lowest way that was found out of the place in which it comes to rest. That can be the site of a host atom, which it has pushed away. These are single hops, often uphill or with neighbours moving too, and not a path across the film.", "method": "Plane-wave PAW DFT in our DFT code, in neutral cells at the host's own lattice, with a Gaussian smearing of 0.1 eV and no vibrational terms. r²SCAN relaxed the atoms to about 0.025 eV/Å, and ran climbing-image elastic bands to 0.06, at the one k-point (¼, ¼, ¼) and without the program's default test that a top has only one unstable direction. Its energies are single points with a search for lower electronic states, on a shifted 2×2×2 mesh, with a smooth cutoff centred on 510 eV, and are extrapolated to no smearing. PBEsol and RPBE have the same structures, scaled to the host's volume in that functional, with no relaxation or search of their own, so a very low barrier can come out negative. They start from r²SCAN's state, or for a foreign guest from V to Ni afresh, with a moment on it.", "search": "The learned potential PET-MAD-S 1.6 let the guest fall, up to six times, to any lower state that it found within 2 Å or behind a barrier under 0.3 eV. It then pulled it in up to 16 directions until it rested in a well 2 Å or more away, and relaxed up to six of those paths. r²SCAN ran up to four of the lowest. From r²SCAN's start, another learned potential then made bands to up to 32 points around the guest, and r²SCAN ran up to three of the lowest. Where r²SCAN met a lower start, both searches proposed again from there, for up to six rounds in all. r²SCAN's lowest band from the last start that moves the guest 1.8 Å or more is given, with any that ends in a well preferred. In 2 of the voids a like guest's result pointed to a much lower path or site, so its path, or its whole structure with this guest in its place, was tried too, with more rounds from any lower start. ", "definitions": "The solution energy is the cell's with the guest, less the host's and that of an atom of the guest's element. Where the host relaxed to a lower state once the guest was taken out, that state is the reference (host_settled_by_eV). The barrier is the path's top over its start, and the top over the element is the sum of those two. Any settling of the glass along the path counts in its top and end. Where the guest's resting place includes the chief moves of a still lower state, which the same cell reached once a guest was taken out in another run, that one is the reference (host_settled_in_another_run_by_eV). An element's reference is its crystal, relaxed in each functional: rhombohedral Sb. A rate is (kT/h) exp(−barrier/kT), with that prefactor assumed, for a guest that is already at the start. It ignores the hop back, and so is no rate of diffusion. Neighbours lie within 0.45 Å of the sum of the two covalent radii. Charges and volumes are Bader's, and are null where the program warned of unstable basins at or beside the guest, and for Be, whose charges proved erratic. Moments are Hirshfeld's, and in a host that is otherwise no magnet a small one on the cell alone may be an artefact. atoms_near lists those within 3.6 Å of the guest, by their x, y and z from it in Å. band is at the one k-point, and gives each image's distance of the guest from its start in Å, and its energy in eV. Of the other bands, an unfinished one was usually stopped as too high, so its top is no saddle, and one to no well ends under 0.05 eV below its top. band's_warnings are the program's own codes. estimated_change_at_a_relaxed_volume_eV comes from the pressures and the bulk modulus, and isn't included in any value.", "lab_check": "This missed its check. It rests on three loose measurements of Cu's activation energy, with a mark of 25% on average. The last probably includes the energy of solution, and our mean top over the element is 58% under it. We found no value that we could use for amorphous Ta–N, Ta–Si–N, Ti–Si–N, W–N or a carbide. In 32 scored cases in metallic glasses the same barrier was on average 53% off, and too low in all. So these single hops' barriers and rates shouldn't be taken for those of long-range diffusion. No solution energy was checked.", "known_errors": "Sites differ, so in nitrides and carbides a case's mean solution energy has a standard error of about 0.24 eV (34% of its typical size), and its mean barrier one of 0.23 eV (18%). In other hosts those are 0.16 eV (26%) and 0.18 eV (16%). A missed path leaves a barrier too high, and a missed site leaves a solution energy too high and usually its barrier too low. A settling of the glass that no run exposed counts as binding, and leaves a solution energy too low. The later rounds of the search lowered the first round's top by over 0.1 eV in 161 of 791 voids. In 5% of hops the motion across the top is chiefly the host's, so the barrier of the guest's own step may differ. In 15 cases, a search twice as hard from another seed moved 90 solution energies by a mean of 0.24 eV (31% of their mean size): 22 down and 14 up by over 0.1 eV, and at worst by 2.0. It moved 88 barriers by a mean of 0.29 eV (22% of their mean size): 22 down and 24 up by over 0.1 eV, and at worst by 2.5. It moved those 15 cases' mean barriers by a mean of 0.16 eV (12% of their mean size). Going from the one k-point to the mesh moved 1309 barriers of voids and vacancies by a mean of 0.05 eV (5% of their mean size), and a 3×3×3 mesh then moved 16 voids' barriers by a mean of 0.02 eV (1% of their mean size). VASP's r²SCAN, on the same structures, differed from 23 barriers by a mean of 0.005 eV (0.5% of their mean size). The test of a top's order left 13 voids' barriers unchanged, 12 of them in metallic glasses. Three more, in trial cells of nitrides, gave no comparison, as the repeat found a lower start. No larger cell was tried.", "the_host": {"cells": "3 periodic cells with no surface, chosen from four or five for a low energy and no strong Bragg peak, though so small a cell can be partly ordered or demixed. Learned potentials quenched them from the melt (NEP89, under 1 GPa, at about 500 and 600 K/ps; PET-MAD-S 1.6 at about 200 K/ps), with springs to keep hot anions from pairing. The learned PET-MAD-S 1.6 annealed each briefly and kept whichever of 430 or more local disturbances, swaps of unlike atoms among them, lowered it, and r²SCAN relaxed it to about zero stress. Such a glass can still settle further, and a deposited film can be more porous, less pure or crystalline.", "atoms_in_a_cell": {"Al": 16, "N": 52, "Ta": 44}, "in_r²SCAN_without_spin": {"density_g_cm3": 11.05, "one_cell's_rough_bulk_modulus_GPa": 220, "states_at_the_Fermi_level_per_eV_and_atom": 0.23}}, "over_the_voids": {"solution_energy_eV": {"count": 6, "mean": {"r²SCAN": 2.18, "PBEsol": 1.93, "RPBE": 2.14}, "r²SCAN's_range": [4.9], "r²SCAN's_standard_error": 0.7, "methods'_agreement_beyond_0.05_eV": {"on_each_member's_sign": {"agree": 6, "disagree": 0}, "on_each_pair's_order": {"agree": 14, "disagree": 1}}}, "barrier_eV": {"count": 6, "mean": {"r²SCAN": 2.68, "PBEsol": 2.48, "RPBE": 2.47}, "r²SCAN's_range": [0.38, 4.24], "r²SCAN's_standard_error": 0.61, "methods'_agreement_beyond_0.05_eV": {"on_each_member's_sign": {"agree": 6, "disagree": 0}, "on_each_pair's_order": {"agree": 15, "disagree": 0}}}, "top_over_the_element_eV": {"count": 6, "mean": {"r²SCAN": 4.86, "PBEsol": 4.41, "RPBE": 4.61}, "r²SCAN's_range": [3.29, 7.47], "r²SCAN's_standard_error": 0.67, "methods'_agreement_beyond_0.05_eV": {"on_each_member's_sign": {"agree": 6, "disagree": 0}, "on_each_pair's_order": {"agree": 14, "disagree": 0, "too_close_to_tell": 1}}}}, "voids": [{"cell": 1, "took_the_site_of_a_host_atom": "Ta", "solution_energy_eV": {"r²SCAN": 3.23, "PBEsol": 2.37, "RPBE": 2.94}, "barrier_eV": {"r²SCAN": 4.24, "PBEsol": 4.12, "RPBE": 4.07}, "top_over_the_element_eV": {"r²SCAN": 7.47, "PBEsol": 6.49, "RPBE": 7.01}, "end_over_start_eV": {"r²SCAN": 2.16, "PBEsol": 2.12, "RPBE": 2.05}, "log10_of_the_hop's_rate_per_s": {"100 °C": {"r²SCAN": -44.4, "PBEsol": -42.7, "RPBE": -42.0, "spread": 2.4}, "400 °C": {"r²SCAN": -18.6, "PBEsol": -17.7, "RPBE": -17.3, "spread": 1.3}}, "in_r²SCAN": {"start's_distance_from_the_void_Å": 3.3, "at_the_start": {"neighbours": {"Ta": {"count": 8, "shortest_Å": 2.7, "mean_Å": 2.99}}, "charge_e": -0.74, "volume_Å³": 24.5, "moment_μB": 0.0, "atoms_near": "Ta -1.09 -2.40 -0.59; Ta -0.82 2.44 -1.03; Ta 0.60 -2.14 1.89; N 1.41 1.78 1.84; Ta 2.63 0.07 1.33; Ta 0.16 0.45 2.94; Ta 1.84 -2.27 -0.76; N 0.54 -1.97 -2.27; Al -2.64 1.36 0.93; Ta -2.20 -1.13 1.95; Al 1.34 1.72 -2.34; N -2.77 1.26 -0.98; N -2.22 -1.34 -2.11; N -1.62 2.91 0.82; Ta 2.08 2.75 0.15; N 2.67 -1.97 1.15"}, "host_atoms_displaced_over_1_Å_at_the_start": {"Al": 1, "N": 3, "Ta": 1}, "rise_in_the_cell's_pressure_on_insertion_GPa": 3.51, "estimated_change_at_a_relaxed_volume_eV": {"solution_energy": -0.22, "barrier": -0.22}, "at_the_top": {"neighbours": {"Al": {"count": 1, "shortest_Å": 2.84, "mean_Å": 2.84}, "Ta": {"count": 8, "shortest_Å": 2.52, "mean_Å": 2.93}}, "charge_e": -1.0, "volume_Å³": 23.4, "moment_μB": 0.0, "atoms_near": "Ta -0.12 -0.89 -2.36; Ta 0.80 0.35 2.45; Ta -1.99 -0.66 1.76; Ta -0.45 2.15 -1.74; Al -2.48 1.40 0.08; Ta 1.29 -2.29 1.25; N 2.00 1.79 1.15; Ta 3.07 -0.09 0.62; N -2.39 1.09 -1.76; Ta 0.19 2.97 1.12; N -1.45 2.93 -0.02; Al -0.91 -3.24 0.11; Ta -3.07 -1.33 -1.12; Ta 2.48 2.49 -0.69"}, "moving_most_across_the_top": "Ta, 2.5 Å from the guest", "at_the_end": {"neighbours": {"Al": {"count": 1, "shortest_Å": 2.72, "mean_Å": 2.72}, "Ta": {"count": 8, "shortest_Å": 2.7, "mean_Å": 2.88}}, "charge_e": -0.88, "volume_Å³": 22.0, "moment_μB": 0.0}, "jump_Å": 3.08, "neighbours_left_behind": 4, "other_atoms_that_moved_over_1_Å": ["Ta 2.2", "N 2.0"], "band": [[0.0, 0.0], [0.6, 1.73], [0.9, 4.3], [0.9, 2.58], [1.8, 3.69], [2.9, 3.11], [3.1, 2.26]], "other_bands'_tops_eV": ["2.92 (to no well)", "4.27 (to no well)", "5.87 (to no well)"], "moved_with_spin": false, "rise_in_the_cell's_pressure_from_start_to_top_GPa": 1.39}}, {"cell": 1, "took_the_site_of_a_host_atom": "N", "solution_energy_eV": {"r²SCAN": 4.9, "PBEsol": 4.44, "RPBE": 4.64}, "barrier_eV": {"r²SCAN": 0.38, "PBEsol": 0.5, "RPBE": 0.32}, "top_over_the_element_eV": {"r²SCAN": 5.28, "PBEsol": 4.94, "RPBE": 4.95}, "end_over_start_eV": {"r²SCAN": -0.34, "PBEsol": -0.05, "RPBE": -0.26}, "log10_of_the_hop's_rate_per_s": {"100 °C": {"r²SCAN": 7.8, "PBEsol": 6.1, "RPBE": 8.6, "spread": 2.5}, "400 °C": {"r²SCAN": 10.3, "PBEsol": 9.4, "RPBE": 10.8, "spread": 1.4}}, "in_r²SCAN": {"start's_distance_from_the_void_Å": 5.2, "at_the_start": {"neighbours": {"Al": {"count": 1, "shortest_Å": 2.57, "mean_Å": 2.57}, "Ta": {"count": 7, "shortest_Å": 2.7, "mean_Å": 2.95}}, "charge_e": null, "moment_μB": 0.0, "atoms_near": "N 1.53 -0.94 -1.83; Al 1.05 -2.20 0.81; Ta -2.34 -0.09 -1.35; Ta 1.16 1.33 2.09; N -0.23 2.61 0.82; Ta 1.61 1.17 -1.90; Ta -1.90 1.52 1.44; N -2.91 -0.20 0.75; Ta -0.34 -2.72 -1.35; Ta 3.06 -0.38 -0.05; Al -2.17 -1.95 1.16; N -0.66 -3.07 0.78; N -1.70 1.49 -2.48; Ta -1.39 3.02 -1.07; N 0.52 2.93 -1.84; N -1.02 -1.59 -3.02; N 3.08 1.72 -0.56; N 3.00 0.43 1.94"}, "host_atoms_displaced_over_1_Å_at_the_start": {"Al": 2, "N": 2}, "rise_in_the_cell's_pressure_on_insertion_GPa": 3.68, "estimated_change_at_a_relaxed_volume_eV": {"solution_energy": -0.24, "barrier": -0.11}, "at_the_top": {"neighbours": {"Al": {"count": 1, "shortest_Å": 2.64, "mean_Å": 2.64}, "Ta": {"count": 7, "shortest_Å": 2.73, "mean_Å": 2.97}}, "charge_e": -1.02, "volume_Å³": 25.2, "moment_μB": 0.0, "atoms_near": "Al 0.94 -2.39 0.61; Ta 1.52 0.80 -2.12; Ta 1.36 1.21 2.07; Ta -2.09 1.32 1.23; N 1.40 -1.30 -2.03; Ta -2.34 -0.33 -1.57; N -2.90 -0.44 0.44; Ta 2.96 -0.65 -0.24; N -0.92 2.89 0.38; Al -2.24 -2.19 0.96; Ta 1.38 2.98 -0.24; N 2.90 1.48 -0.73; N 0.42 2.54 -2.12; Ta -0.37 -2.96 -1.59; N -0.74 -3.27 0.52; N 3.03 0.07 1.77; N -1.79 1.25 -2.75"}, "moving_most_across_the_top": "Ta, 2.8 Å from the guest", "at_the_end": {"neighbours": {"Al": {"count": 1, "shortest_Å": 2.64, "mean_Å": 2.64}, "Ta": {"count": 5, "shortest_Å": 2.69, "mean_Å": 2.75}}, "charge_e": -0.85, "volume_Å³": 23.6, "moment_μB": 0.0, "cell's_moment_μB": 0.3}, "jump_Å": 2.07, "neighbours_left_behind": 5, "other_atoms_that_moved_over_1_Å": ["N 1.8", "Ta 1.0"], "band": [[0.0, 0.0], [0.1, 0.35], [0.3, 0.46], [0.6, 0.31], [0.9, 0.07], [1.1, 0.18], [1.3, 0.26], [1.4, 0.25], [1.9, -0.07], [2.1, -0.27]], "other_bands'_tops_eV": ["2.06 (unfinished)"], "proposed_paths_that_gave_no_band": 1, "moved_with_spin": false, "rise_in_the_cell's_pressure_from_start_to_top_GPa": 0.76}}, {"cell": 2, "doubts": ["Some of these results are doubtful; see the notes after them."], "solution_energy_eV": {"PBEsol": 0.52, "RPBE": 0.73}, "barrier_eV": {"r²SCAN": 2.61, "PBEsol": 2.5, "RPBE": 2.5}, "top_over_the_element_eV": {"r²SCAN": 3.35, "PBEsol": 3.01, "RPBE": 3.23}, "end_over_start_eV": {"r²SCAN": 2.0, "PBEsol": 2.07, "RPBE": 1.9}, "log10_of_the_hop's_rate_per_s": {"100 °C": {"r²SCAN": -22.3, "PBEsol": -20.9, "RPBE": -20.9, "spread": 1.4}, "400 °C": {"r²SCAN": -6.4, "PBEsol": -5.6, "RPBE": -5.6, "spread": 0.8}}, "host_settled_in_another_run_by_eV": {"r²SCAN": 0.13}, "in_r²SCAN": {"start's_distance_from_the_void_Å": 1.0, "at_the_start": {"neighbours": {"Al": {"count": 1, "shortest_Å": 2.98, "mean_Å": 2.98}, "Ta": {"count": 5, "shortest_Å": 2.63, "mean_Å": 2.93}}, "charge_e": -0.69, "volume_Å³": 26.4, "moment_μB": 0.0, "atoms_near": "Ta 0.66 -2.47 -0.62; Ta 2.52 0.72 -0.81; N -0.51 2.46 -1.26; Al -1.31 2.63 0.49; Ta 0.42 1.01 -2.82; N -1.55 -0.88 2.45; Ta 1.50 1.29 2.31; N -0.61 2.23 2.23; N 2.04 -0.73 2.40; Ta -3.07 -0.22 1.00; N 1.82 2.60 0.72; N -3.06 -0.81 -0.95; N -2.84 1.75 -0.12; Al -2.25 1.81 -1.86; Al 1.16 3.13 -0.88; N -1.16 -3.18 -0.79; Ta 0.36 -1.33 3.31"}, "host_atoms_displaced_over_1_Å_at_the_start": {"Al": 1, "N": 5}, "rise_in_the_cell's_pressure_on_insertion_GPa": 3.88, "estimated_change_at_a_relaxed_volume_eV": {"solution_energy": -0.24, "barrier": 0.08}, "at_the_top": {"neighbours": {"Ta": {"count": 5, "shortest_Å": 2.66, "mean_Å": 2.85}}, "charge_e": -0.74, "volume_Å³": 26.5, "moment_μB": 0.0, "atoms_near": "Ta 0.45 -2.05 -1.64; Ta 2.19 0.92 -1.35; Ta 1.44 1.51 1.81; N -1.76 -0.66 2.02; Ta 0.24 -1.11 2.76; N -0.68 2.45 1.58; N -0.10 -2.91 0.87; Al -1.39 2.79 -0.17; Ta -3.12 -0.05 0.34; Al -1.56 1.09 2.59; N 1.73 2.75 0.08; N -0.59 2.57 -1.90; N -3.13 -0.61 -1.62; N -2.93 1.93 -0.75"}, "moving_most_across_the_top": "N, 4.1 Å from the guest", "at_the_end": {"neighbours": {"Ta": {"count": 6, "shortest_Å": 2.66, "mean_Å": 2.81}}, "charge_e": -0.84, "volume_Å³": 27.1, "moment_μB": 0.0}, "jump_Å": 2.0, "neighbours_left_behind": 3, "other_atoms_that_moved_over_1_Å": ["N 2.2", "N 1.4"], "band": [[0.0, 0.0], [0.3, 0.26], [0.5, 0.46], [0.6, 0.62], [0.6, 0.9], [0.7, 1.52], [0.7, 2.6], [0.7, 2.15], [1.1, 2.26], [1.7, 2.12], [2.0, 2.04]], "other_bands'_tops_eV": ["5.00 (unfinished)", "7.40 (unfinished)", "3.02 (unfinished)"], "moved_with_spin": false, "rise_in_the_cell's_pressure_from_start_to_top_GPa": -0.61}, "notes_on_the_results": {"doubts": ["The motion across the top is chiefly that of other atoms, so the barrier of the hopping atom's own step may differ."]}}, {"cell": 2, "solution_energy_eV": {"r²SCAN": 2.26, "PBEsol": 2.13, "RPBE": 2.26}, "barrier_eV": {"r²SCAN": 3.56, "PBEsol": 2.88, "RPBE": 3.14}, "top_over_the_element_eV": {"r²SCAN": 5.81, "PBEsol": 5.0, "RPBE": 5.4}, "end_over_start_eV": {"r²SCAN": 2.63, "PBEsol": 2.01, "RPBE": 2.41}, "log10_of_the_hop's_rate_per_s": {"100 °C": {"r²SCAN": -35.1, "PBEsol": -25.9, "RPBE": -29.5, "spread": 9.2}, "400 °C": {"r²SCAN": -13.5, "PBEsol": -8.4, "RPBE": -10.4, "spread": 5.1}}, "in_r²SCAN": {"start's_distance_from_the_void_Å": 1.9, "at_the_start": {"neighbours": {"Al": {"count": 3, "shortest_Å": 2.62, "mean_Å": 2.71}, "Ta": {"count": 4, "shortest_Å": 2.8, "mean_Å": 3.01}}, "charge_e": null, "moment_μB": 0.0, "atoms_near": "Al -2.27 -1.11 0.71; Al -0.14 -2.43 -1.00; Ta 1.28 2.45 0.46; Ta -0.76 2.12 -1.77; Al 1.56 -0.62 2.34; N 1.29 2.03 -1.70; Ta 0.95 -0.58 -2.74; N -0.94 2.93 0.09; N 2.22 1.14 1.99; N -0.91 -1.73 -2.53; N 2.78 -1.33 1.07; N -3.15 0.61 0.98; N 0.34 -2.00 2.70; N 1.58 -2.48 -1.67; Ta -2.18 -0.11 -2.60; Al -2.59 2.33 0.66"}, "host_atoms_displaced_over_1_Å_at_the_start": {"Al": 1, "N": 2}, "rise_in_the_cell's_pressure_on_insertion_GPa": 3.48, "estimated_change_at_a_relaxed_volume_eV": {"solution_energy": -0.18, "barrier": 0.0}, "at_the_top": {"neighbours": {"Al": {"count": 1, "shortest_Å": 2.98, "mean_Å": 2.98}, "Ta": {"count": 5, "shortest_Å": 2.69, "mean_Å": 2.97}}, "charge_e": -0.98, "volume_Å³": 29.4, "moment_μB": 0.0, "atoms_near": "Ta -1.28 -1.27 2.00; Ta 0.54 -0.10 -2.68; Ta 2.79 0.26 -0.60; N 2.21 1.26 1.45; Al -0.33 -2.96 0.05; Ta 0.99 0.52 2.85; Al -3.14 0.29 0.24; N -2.49 0.95 1.83; N -1.56 -0.06 -2.91; N -2.64 1.88 -0.75; N 0.54 1.98 -2.62; N 0.76 -1.54 2.91; N -2.94 -1.51 0.76; N 2.36 -0.83 -2.34; Ta -1.59 2.76 1.39; Ta -1.52 2.07 -2.46"}, "moving_most_across_the_top": "N, 3.4 Å from the guest", "at_the_end": {"neighbours": {"Ta": {"count": 6, "shortest_Å": 2.74, "mean_Å": 2.97}}, "charge_e": -0.89, "volume_Å³": 28.0, "moment_μB": 0.0}, "jump_Å": 2.99, "neighbours_left_behind": 5, "other_atoms_that_moved_over_1_Å": ["Al 2.2", "N 2.0", "N 1.9", "Al 1.7", "N 1.6", "N 1.6", "Ta 1.2", "Al 1.1"], "band": [[0.0, 0.0], [0.0, 0.73], [0.1, 1.81], [0.2, 1.69], [0.9, 1.76], [1.0, 2.02], [1.2, 2.58], [1.6, 2.91], [2.4, 3.0], [2.6, 3.63], [3.0, 2.67]], "other_bands'_tops_eV": ["3.28 (to no well)", "5.08 (unfinished)"], "moved_with_spin": false, "rise_in_the_cell's_pressure_from_start_to_top_GPa": 0.02}}, {"cell": 3, "barrier_eV": {"r²SCAN": 3.82, "PBEsol": 3.81, "RPBE": 3.43}, "end_over_start_eV": {"r²SCAN": 3.47, "PBEsol": 3.5, "RPBE": 3.29}, "log10_of_the_hop's_rate_per_s": {"100 °C": {"r²SCAN": -38.7, "PBEsol": -38.6, "RPBE": -33.4, "spread": 5.3}, "400 °C": {"r²SCAN": -15.5, "PBEsol": -15.4, "RPBE": -12.5, "spread": 3.0}}, "in_r²SCAN": {"start's_distance_from_the_void_Å": 1.1, "at_the_start": {"neighbours": {"Ta": {"count": 8, "shortest_Å": 2.73, "mean_Å": 3.0}}, "charge_e": -0.69, "volume_Å³": 23.6, "moment_μB": 0.0, "atoms_near": "N 2.50 0.12 0.96; Ta -1.05 -1.80 1.77; N -2.23 1.54 0.37; Ta 1.00 1.08 2.32; Ta -2.77 -0.21 -0.66; Ta 1.92 -1.80 1.26; Ta 2.74 0.05 -1.09; Ta 0.95 2.07 -1.91; Al 1.32 -2.47 -1.28; Al -1.01 2.84 0.74; N 1.49 0.15 -2.76; N -1.25 -3.00 -0.12; N -2.10 -1.06 -2.30; N -0.94 1.51 -2.84; N 0.21 3.31 -0.51; Ta -0.45 -0.38 -3.34; N -3.05 -1.15 1.20; Ta -2.47 0.57 2.37"}, "host_atoms_displaced_over_1_Å_at_the_start": {"Al": 1, "N": 6, "Ta": 2}, "rise_in_the_cell's_pressure_on_insertion_GPa": 3.91, "estimated_change_at_a_relaxed_volume_eV": {"solution_energy": -0.29, "barrier": -0.31}, "at_the_top": {"neighbours": {"Al": {"count": 1, "shortest_Å": 2.68, "mean_Å": 2.68}, "Ta": {"count": 6, "shortest_Å": 2.69, "mean_Å": 3.08}}, "charge_e": -0.99, "volume_Å³": 28.2, "moment_μB": 0.0, "atoms_near": "Al 1.75 -2.00 0.29; Ta -0.43 0.43 2.62; Ta -1.83 -1.15 -1.76; N 0.03 -0.33 -2.90; Ta 2.44 0.48 1.65; Ta -1.07 -2.49 1.37; Al -2.97 -0.61 0.67; N 1.21 -0.89 2.74; N -2.16 1.06 -2.02; N 1.94 2.44 0.93; N 1.45 -2.70 -1.34; Ta -2.87 1.91 -0.43; Ta 2.62 2.18 -0.87; N -1.52 -1.21 2.96; N 1.34 2.19 -2.46; Ta -0.53 1.68 -3.11"}, "moving_most_across_the_top": "Ta, 4.5 Å from the guest", "at_the_end": {"neighbours": {"Al": {"count": 2, "shortest_Å": 2.69, "mean_Å": 2.71}, "Ta": {"count": 5, "shortest_Å": 2.8, "mean_Å": 3.0}}, "charge_e": null, "moment_μB": 0.0}, "jump_Å": 2.59, "neighbours_left_behind": 5, "other_atoms_that_moved_over_1_Å": ["N 2.5", "Al 2.1", "Ta 1.9", "Ta 1.9", "N 1.4", "N 1.3", "Ta 1.0"], "band": [[0.0, 0.0], [0.1, 0.12], [1.3, 1.12], [1.4, 1.05], [1.2, 1.74], [0.1, 2.27], [0.9, 2.69], [1.7, 3.32], [2.1, 3.86], [2.4, 3.32], [2.6, 3.58]], "band's_warnings": ["neb_end_point"], "other_bands'_tops_eV": ["4.24 (unfinished)", "4.37 (unfinished)", "5.39 (unfinished)"], "moved_with_spin": false, "rise_in_the_cell's_pressure_from_start_to_top_GPa": 1.68}}, {"cell": 3, "took_the_site_of_a_host_atom": "Al", "solution_energy_eV": {"r²SCAN": 1.82, "PBEsol": 1.57, "RPBE": 1.88}, "barrier_eV": {"r²SCAN": 1.47, "PBEsol": 1.07, "RPBE": 1.38}, "top_over_the_element_eV": {"r²SCAN": 3.29, "PBEsol": 2.65, "RPBE": 3.26}, "end_over_start_eV": {"r²SCAN": 1.23, "PBEsol": 0.46, "RPBE": 1.15}, "log10_of_the_hop's_rate_per_s": {"100 °C": {"r²SCAN": -6.9, "PBEsol": -1.6, "RPBE": -5.8, "spread": 5.3}, "400 °C": {"r²SCAN": 2.1, "PBEsol": 5.1, "RPBE": 2.8, "spread": 3.0}}, "host_settled_in_another_run_by_eV": {"r²SCAN": 0.27}, "in_r²SCAN": {"start's_distance_from_the_void_Å": 2.8, "at_the_start": {"neighbours": {"Al": {"count": 2, "shortest_Å": 2.76, "mean_Å": 2.79}, "Ta": {"count": 5, "shortest_Å": 2.71, "mean_Å": 2.94}}, "charge_e": -1.25, "volume_Å³": 29.8, "moment_μB": 0.0, "atoms_near": "Ta 1.86 0.45 -1.92; Al 0.37 2.65 -0.66; Ta -2.42 0.67 1.30; Al 2.17 -1.77 0.37; N -2.85 -0.58 -0.50; Ta -1.87 -0.45 -2.24; Ta -0.47 -1.22 2.73; N 1.28 -0.34 2.74; N -0.93 1.36 2.60; N -2.20 -1.47 1.76; Ta -1.60 -2.76 -0.04; N -1.03 -2.29 -2.04; N 0.16 -0.13 -3.34; N 2.28 2.37 -0.87"}, "host_atoms_displaced_over_1_Å_at_the_start": {"Al": 4, "N": 8, "Ta": 2}, "rise_in_the_cell's_pressure_on_insertion_GPa": 2.2, "estimated_change_at_a_relaxed_volume_eV": {"solution_energy": -0.15, "barrier": -0.01}, "at_the_top": {"neighbours": {"Al": {"count": 1, "shortest_Å": 2.45, "mean_Å": 2.45}, "Ta": {"count": 4, "shortest_Å": 2.79, "mean_Å": 2.91}}, "charge_e": -1.29, "volume_Å³": 32.1, "moment_μB": 0.0, "atoms_near": "Al 1.38 1.88 0.73; Ta -1.89 0.21 2.04; Ta 2.61 -0.08 -1.09; Ta -1.75 -1.15 -1.92; N 1.26 -0.32 -2.65; N -2.58 -1.46 -0.18; N -0.50 -2.61 -1.56; Ta -1.08 -2.95 0.47; N -1.67 -1.81 2.23; N -0.45 1.07 3.25; Al 2.47 -2.19 1.18; N 2.96 1.92 -0.19; N -3.18 1.42 0.76; Al 0.26 1.02 -3.43"}, "moving_most_across_the_top": "Al, 2.4 Å from the guest", "at_the_end": {"neighbours": {"Al": {"count": 2, "shortest_Å": 2.74, "mean_Å": 2.86}, "Ta": {"count": 3, "shortest_Å": 2.68, "mean_Å": 2.85}}, "charge_e": -1.06, "volume_Å³": 30.7, "moment_μB": 0.0}, "jump_Å": 1.99, "neighbours_left_behind": 3, "other_atoms_that_moved_over_1_Å": ["N 1.9", "Al 1.8", "N 1.0"], "band": [[0.0, 0.0], [0.0, 0.18], [0.1, 0.68], [0.2, 1.02], [0.2, 1.0], [0.2, 0.82], [0.7, 0.84], [1.0, 1.52], [1.7, 0.72], [1.9, 1.1], [2.0, 1.25]], "band's_warnings": ["neb_end_point"], "other_bands'_tops_eV": ["2.58", "2.58", "2.58"], "moved_with_spin": false, "rise_in_the_cell's_pressure_from_start_to_top_GPa": 0.09}}], "run_times": ["a search for paths on the learned potential PET-MAD-S 1.6 (113 atoms): 5,545 s on 16 vCPUs (AMD EPYC).", "r²SCAN relaxations and elastic bands in our DFT code, for a guest in a void, 21 runs (113 atoms): 24 to 182 s each on one H100.", "searches for saddles and their ends with a learned potential, and not DFT, 9 runs (113 atoms): 38 to 114 s each on one shared H100.", "a search for paths on the learned potential PET-MAD-S 1.6, 5 runs (113 atoms): 1,379 to 2,824 s each on 4 vCPUs (AMD EPYC, AMD EPYC 9755).", "searches for lower electronic states, and single points in r²SCAN, PBEsol and RPBE, in our DFT code, 6 runs (113 atoms): 103 to 150 s each on one H100.", "r²SCAN relaxation of an element's crystal in our DFT code (2 atoms): 18 s on 8 vCPUs (AMD EPYC).", "PBEsol relaxation of an element's crystal in our DFT code (2 atoms): 12 s on 8 vCPUs (AMD EPYC).", "RPBE relaxation of an element's crystal in our DFT code (2 atoms): 16 s on 8 vCPUs (AMD EPYC).", "searches for lower electronic states, and single points in r²SCAN, PBEsol and RPBE, in our DFT code, 3 runs (112 atoms): 40 to 44 s each on one H200."]}